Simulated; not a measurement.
{"formula": "RbAgCuBr6", "space_group": "Cm", "property": "magnetic ground state among collinear orders", "method": {"name": "r²SCAN+rVV10", "program": "dft", "known_error": "On insulators without a U in our tests, it told rightly whether a magnet has a net moment or is an antiferromagnet in 124 of 135, missed measured ordered moments by 0.4 μB on average, and gave an order to 9 of 22 that really have none. Its competing phases and elements may have used any of our builds. Put on one zero, their energies agreed within 0.13 meV per atom in nine of ten, but about one magnetic run in fifty ended in another state."}, "notes": ["The moments are spins alone, and a site's is that within a sphere whose radius is about 0.4 of its atom's shortest bond.", "A label such as Br3 counts that element's sites, in the structure's order.", "r²SCAN binds monovalent Cu in halides too weakly against divalent Cu and the metal, by 0.3 to 0.5 eV for each Cu atom in our tests against measurement. So it makes the real CuCl, CuBr and CuI unstable, and halides with less Cu too stable."], "caution": "Some of these results are doubtful; see the notes after them.", "values": {"magnetic_order": "antiferromagnetic", "kind_of_order_is_decided_in_this_method": true, "net_moment_μB_per_formula_unit": 0.0, "site_moments_μB": {"Cu": [0.29, -0.29], "Br3": [0.03, -0.03], "Br5": [0.04, -0.04], "Br4": [0.05, -0.05], "Br6": [0.04, -0.04]}, "list_of_orders": [{"order": "the ground state's order (spins opposed in none of the Cu–Cu pairs at 6.17 Å, all at 6.31 Å and all at 7.84 Å)", "energy_meV_per_magnetic_atom": -9.7}, {"order": "spins opposed in none of the Cu–Cu pairs at 6.17 Å, none at 6.31 Å and all at 7.84 Å", "energy_meV_per_magnetic_atom": -8.7}, {"order": "spins opposed in all of the Cu–Cu pairs at 6.17 Å, half at 6.31 Å and all at 7.84 Å", "energy_meV_per_magnetic_atom": -7.6}, {"order": "no moments", "energy_meV_per_magnetic_atom": 0}]}, "structure": {"cell": {"a": 10.992, "b": 6.164, "c": 7.883, "beta": 100.26}, "sites": [["Rb", "2a", 0, 0, 0], ["Ag", "2a", 0.3534, 0, 0.5826], ["Cu", "2a", 0.6431, 0, 0.4199], ["Br", "2a", 0.131, 0, 0.4417], ["Br", "2a", 0.3129, 0, 0.8856], ["Br", "2a", 0.426, 0, 0.2946], ["Br", "2a", 0.5849, 0, 0.7002], ["Br", "2a", 0.6844, 0, 0.136], ["Br", "2a", 0.8517, 0, 0.5574]], "relaxed_in": "r²SCAN+rVV10", "starting_structure": "a calculated one from the Alexandria database"}, "ground_state": {"method": "r²SCAN+rVV10", "program": "dft", "energy_above_hull_meV_per_atom": 43}, "notes_on_the_results": {"notes": ["By their coarse meshes of k-points, the list's energies can be several meV off.", "The crystal's relaxation began in space group P1 with 9 atoms in the primitive cell, and ended within 0.03 Å of the higher symmetry of space group Cm.", "Spins are parallel out to 6.16 Å, and opposed in all of the Cu–Cu pairs at 6.30 Å and in all at 7.88 Å. The pairs that Br bridges at over 140° are Cu–Br–Cu at 6.16 Å (171°), all parallel.", "This is the lowest state found from 13 collinear starts. The list's distances and energies, per Cu, are from rougher runs with fewer k-points, on the structure relaxed from parallel spins. With the two compared states relaxed and with the full k-points, this state lies 15.0 meV per Cu below the state without moments.", "In r²SCAN+rVV10, a gap as narrow as this crystal's is often half the real one, or less."]}}